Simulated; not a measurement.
{"formula": "BaGd2S4", "space_group": "Pnma", "property": "dielectric response", "method": {"name": "r²SCAN+rVV10 finite displacements for the vibrations and the Born charges, by forces and Berry phases, and HSE06 perturbation theory for the electronic permittivity, at 0 K, in its magnetic order", "program": "dft", "known_error": "In our tests of this method on magnetic insulators in which HSE06 gave a value, most of them with a U, the electronic permittivity was typically 5% from the measured one (12 crystals, whose mean errors reached 10%), and the static one typically 7% (15, many measured at room temperature, whose mean errors reached 21%)."}, "notes": ["The indices and the reflectance, at normal incidence, hold well below the gap and above the vibrations, and the polarisability is by Clausius and Mossotti's relation. A single permittivity is a mean over directions, and the single index and the reflectance follow from the mean electronic permittivity. The principal indices are listed lowest first, and the birefringence is their spread.", "Tensors have x along a and y in the plane of a and b, and a Born tensor is that of the atom at its site's listed position, with a row for each direction of the field. An element's sites are numbered in the structure's order.", "The listed frequencies are harmonic, at Γ and transverse, with each degenerate set given once. Stability away from Γ wasn't calculated.", "The remaining notes are on the crystal's structure and ground state.", "The gap in r²SCAN+rVV10 is typically 20 to 30% too narrow, by our tests.", "r²SCAN+rVV10 can choose the wrong magnetic order, or give one to a crystal that really has none."], "caution": "Some of these results are doubtful; see the notes after them.", "structure": {"cell": {"a": 12.236, "b": 4.077, "c": 14.593}, "sites": [["Ba", "4c", 0.2442, 0.25, 0.1605], ["Gd", "4c", 0.0717, 0.25, 0.3919], ["Gd", "4c", 0.0777, 0.25, 0.8972], ["S", "4c", 0.0798, 0.25, 0.5786], ["S", "4c", 0.2908, 0.25, 0.8318], ["S", "4c", 0.3725, 0.25, 0.5224], ["S", "4c", 0.4804, 0.25, 0.2827]], "relaxed_in": "r²SCAN+rVV10", "starting_structure": "a calculated one from the Materials Project"}, "values": {"static_permittivity": 14.4, "electronic_permittivity": 5.41, "ionic_permittivity": 9.01, "refractive_index": 2.33, "principal_refractive_indices": [2.288, 2.334, 2.353], "birefringence": 0.065, "reflectance_below_the_gap": 0.159, "electronic_polarisability_Å3_per_formula_unit": 25.9, "static_permittivity_tensor": [[13.7, 0, 0], [0, 15.2, 0], [0, 0, 14.3]], "electronic_permittivity_tensor": [[5.24, 0, 0], [0, 5.54, 0], [0, 0, 5.45]], "born_charges_e": [{"site": "Ba", "mean": 2.71, "tensor": [[2.93, 0, 0.03], [0, 2.45, 0], [0.1, 0, 2.74]]}, {"site": "Gd1", "mean": 3.95, "tensor": [[3.4, 0, -0.26], [0, 4.23, 0], [-0.12, 0, 4.22]]}, {"site": "Gd2", "mean": 3.83, "tensor": [[3.47, 0, -0.41], [0, 4.39, 0], [-0.26, 0, 3.62]]}, {"site": "S1", "mean": -2.58, "tensor": [[-2.39, 0, -0.06], [0, -2.83, 0], [0.07, 0, -2.52]]}, {"site": "S2", "mean": -2.65, "tensor": [[-3.05, 0, -0.1], [0, -2.84, 0], [-0.1, 0, -2.07]]}, {"site": "S3", "mean": -2.59, "tensor": [[-2.31, 0, 0.05], [0, -2.81, 0], [0, 0, -2.66]]}, {"site": "S4", "mean": -2.66, "tensor": [[-2.05, 0, 0.46], [0, -2.6, 0], [0.59, 0, -3.33]]}], "infrared_active_frequencies_cm-1": [49, 52, 54, 60, 70, 81, 92, 96, 109, 110, 127, 128, 145, 145, 181, 181, 186, 196, 200, 201, 211, 219, 223, 230, 237, 250, 267, 271, 290, 296, 313, 315], "permittivity_that_each_adds": [0.07, 0.0, 0.08, 0.0, 0.03, 0.01, 0.1, 0.05, 0.21, 0.36, 0.02, 0.06, 0.0, 0.67, 0.0, 1.83, 3.18, 0.03, 1.1, 0.09, 0.0, 0.27, 0.0, 0.46, 0.13, 0.17, 0.02, 0.02, 0.0, 0.0, 0.0, 0.04], "other_optical_frequencies_cm-1": [41, 49, 52, 56, 62, 66, 67, 71, 72, 75, 77, 77, 78, 81, 91, 106, 113, 122, 124, 134, 142, 143, 150, 185, 187, 194, 194, 199, 206, 211, 211, 212, 212, 213, 217, 218, 219, 220, 223, 225, 226, 245, 250, 251, 277, 277, 299, 321, 325], "highest_polar_longitudinal_frequency_cm-1": 332}, "ground_state": {"method": "r²SCAN+rVV10", "program": "dft", "energy_above_hull_meV_per_atom": 0, "magnetic_order": "antiferromagnetic", "kind_of_order_is_decided_in_this_method": false}, "notes_on_the_results": {"notes": ["Those differ slightly, which adds to the error of any difference between the runs, and can by itself fail a check.", "Perturbation theory here doesn't take r²SCAN with spin, so the electronic permittivity is HSE06's, on the same structure. The field's k-mesh was a little too coarse. So HSE06's response is corrected by half of the change that PBEsol shows from that mesh to a converged one, since HSE06's electronic permittivity changed by about that share in our tests. Uncorrected, the mean electronic permittivity is 5.27.", "Of the 9.01 that the ions add to the mean permittivity, 3.18 comes from the vibration at 186 cm⁻¹ (kinetic energy 78% S and 18% Gd), 1.83 from that at 181 cm⁻¹ (76% S and 23% Gd) and 1.10 from that at 200 cm⁻¹ (85% S and 14% Gd). The lowest vibration that adds 0.1 or more is at 109 cm⁻¹ (75% Ba and 21% Gd), and adds 0.21. The polar vibrations' mean frequency, weighted by what each adds and taken over inverse squares, is 163 cm⁻¹. That leaves out those under 54 cm⁻¹, which together add only 0.07.", "The lowest optical vibration's kinetic energy is 62% Gd, 20% Ba and 18% S, and the highest one's 93% S.", "The structure's symmetry forbids piezoelectricity.", "For comparison, the crystal was relaxed again and calculated wholly in PBEsol, without dispersion forces. Its volume there is 3.1% smaller. Its gap on the k-mesh is then 1.57 eV. That gives a mean electronic permittivity of 6.71 and a static one of 16.3, with the lowest vibration at 38 cm⁻¹. That relaxation, and any run in PBEsol with phonons or Berry phases, count in this record's times, but not in its values.", "The remaining notes are on the crystal's structure and ground state.", "The magnetic order is undecided, since the lowest states are too close to rank with confidence.", "The gap depends on the order: in r²SCAN+rVV10 and on the same k-points, another state, with a net moment of 3.5 μB per formula unit, has a gap that is 0.06 eV narrower."]}, "run_times": {"this_property": ["r²SCAN+rVV10 finite-difference Γ-point phonons with their ground state (28 atoms, 24 k-points, spin-polarised): 53 min on 16 vCPUs (Intel Xeon).", "r²SCAN+rVV10 single point with Berry-phase polarisation, 29 runs (28 atoms, 42 k-points, spin-polarised): 33 s to 2.6 min each on 16 vCPUs, summing to 40 min.", "HSE06 single point (28 atoms, 6 k-points, spin-polarised): 2.8 min on 16 vCPUs (Intel Xeon).", "HSE06 DFPT permittivity and Born charges with their ground state (28 atoms, 6 k-points, spin-polarised): 38 min on 32 vCPUs (Intel Xeon).", "PBEsol single point (28 atoms, 12 k-points, spin-polarised): 39 s on 4 vCPUs (AMD EPYC).", "PBEsol single point, 2 runs (28 atoms, 81 k-points, spin-polarised): 38 to 44 s each on 16 vCPUs.", "PBEsol single point with band energies, 4 runs (28 atoms, 81 k-points, spin-polarised): from 37 s (bands at 4 k-points) to 83 s (bands at 45 k-points) on 16 vCPUs, summing to 4.5 min.", "PBEsol DFPT permittivity and Born charges with their ground state (28 atoms, 6 k-points, spin-polarised): 7.7 min on 16 vCPUs (Intel Xeon).", "PBEsol DFPT permittivity and Born charges with their ground state (28 atoms, 24 k-points, further k-points of its own for the field's response, spin-polarised): 6.4 min on 16 vCPUs (Intel Xeon).", "PBEsol relaxation (28 atoms, 12 k-points, spin-polarised, 6 steps): 34 s on 16 vCPUs (AMD EPYC).", "PBEsol DFPT Γ-point phonons, permittivity and Born charges with their ground state (28 atoms, 24 k-points, further k-points of its own for the field's response, spin-polarised): 20 min on 16 vCPUs (Intel Xeon).", "Together these used 57 vCPU-hours."]}}